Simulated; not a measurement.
{"material": "amorphous SiO₂/largely crystalline HfO₂ with an oxide layer of 50% Ti and 50% U", "family": "dipole layers between amorphous silica and largely crystalline hafnia", "design": {"dopant": "U", "codopant": "Ti", "share": 50}, "added_cations_1e14_per_cm2": {"Ti": 3.63, "U": 3.63}, "method": "Learned potentials made this structure. NEP89 quenched the two films, and PET-MAD relaxed them, and then, with every mass set to 25 u, melted the middle of the stack at 5000 K, held it at 3200 K for 4.5 ps, cooled it to 1400 K in 9 ps and then to 100 K, and relaxed it. r²SCAN at 500 eV (PAW, Γ point, dipole correction) then relaxed it for up to 12 steps, towards 0.12 eV/Å. Atoms tagged 0 stayed where the potentials put them, and those tagged 2 moved as one body. The undoped stacks' and crystalline oxides' values were calculated beforehand in the DFT code, with the same PAW files. A threshold shift is the vacuum step of a blank, which is the same stack with a layer of HfO₂, less this stack's.", "check_against_measurements": "This method missed its check: for six elements, differences between mean shifts were 0.32 V off, where 0.25 was allowed and predicting no change gives 0.44. That supports a large change's direction, and not its size. The other quantities are unchecked. Measured with Ti alone, in other stacks: about +0.25 V for 1 nm of its oxide (Maeng et al., Applied Physics Letters 96, 082905, 2010). No measured shift was compared for U.", "limits": "There is no silicon channel, gate metal or fixed charge, and the layer was put at the interface by hand. The potentials have no explicit long-range electrostatics. PET-MAD's energies favour large dipoles more than r²SCAN's do, so it probably exaggerates differences between layers. The slab's free faces can set its gap. The melt's height is fixed by an assumed volume for each oxide, which the added thickness mostly repeats.", "note": "This is one small glass. Its step scatters from glass to glass by 0.6 to 1.2 V, depending on the layer, so only the mean of many is a prediction. A state's shares are as the DFT code divides it among the atoms, and another division would give other shares.", "zero_of_the_shifts": "The blank only adds HfO₂ to HfO₂, which should shift nothing, yet its vacuum step lies 0.26 ± 0.05 V from that of the stack with no layer, for an unknown cause. So the zero of these shifts is unsure by about that much, and those from the blank were mostly more negative than the measured ones. This layer's mean shift is negative from the blank and positive from the stack with no layer, so the calculation doesn't show which way it moves a threshold.", "threshold_shift_of_all_cells_V": {"mean": -0.193, "standard_error": 0.068, "cells": 116, "mean_from_the_stack_with_no_layer": 0.072}, "r2SCAN": {"vacuum_step_hafnia_less_silica_eV": -0.956, "slab_gap_eV": 0.786, "highest_filled_state_shares": {"O": 0.6, "Si": 0.01, "Hf": 0.0, "U": 0.38, "Ti": 0.0}, "lowest_empty_state_shares": {"O": 0.13, "Si": 0.0, "Hf": 0.01, "U": 0.86, "Ti": 0.0}, "threshold_shift_V": -0.885, "largest_force_left_eV_per_angstrom": 0.591, "dopants": {"Ti": {"effective_coordination_number": 4.84, "oxygen_bond_angstrom": 1.891, "share_of_its_oxygens_on_Si": 0.25, "share_of_its_oxygens_on_Hf": 0.6}, "U": {"effective_coordination_number": 4.54, "oxygen_bond_angstrom": 2.005, "share_of_its_oxygens_on_Si": 0.1, "share_of_its_oxygens_on_Hf": 0.62}}, "Si_O_Si_bridges": 43, "oxygens_on_one_Si": 9, "O_O_bonds": 0}, "structure_from_the_learned_potentials": {"cell_angstrom": [10.5, 10.5, 30.0], "elements": "O Si O Si O O Si Si O Si O Si O O O O Si O O O O Si Si O O O Si O O O O O Si O O O O Si O O O O Si O O Si Si Si O O O Si O O Si O O O O O O Si Si O O O O O Si Si Si Si O Hf O O Hf O O O Hf Hf O O O Hf O Hf O Hf O O Hf O O O O Hf O O O O O Hf Hf O O Hf Hf O O Hf Hf O Hf O O Hf O O O O O O O O Hf O Hf O Hf O O O O O O Hf O O O Hf Hf Hf O U Ti O O O U O O O U Ti O O O U O O Ti O O O O O O O O Ti", "tags": "0011100001111100010101111001100101010111011010111111001101100000000000111122222221121211112122221211111121212222222221211112222111221212111121111111111111111111111111111111", "positions_angstrom": [[10.264, 2.8, 5.515], [2.263, 7.018, 7.06], [3.344, 3.915, 15.535], [9.241, 6.619, 12.336], [3.518, 7.644, 11.355], [3.798, 2.827, 8.305], [10.419, 5.594, 7.555], [8.931, 3.667, 6.024], [3.517, 6.931, 6.057], [3.557, 8.37, 12.843], [4.722, 1.061, 10.259], [4.222, 2.627, 9.822], [5.592, 3.419, 9.987], [5.964, 9.777, 11.137], [2.628, 7.058, 8.64], [5.298, 7.05, 7.881], [6.586, 6.3, 8.473], [8.437, 7.932, 12.882], [7.691, 7.498, 8.538], [8.999, 6.49, 10.728], [1.378, 5.684, 6.877], [8.776, 8.645, 14.322], [4.87, 0.278, 11.865], [9.224, 2.628, 10.059], [5.34, 1.434, 12.808], [4.754, 1.205, 6.363], [3.985, 2.627, 6.7], [7.737, 0.654, 9.713], [10.279, 0.38, 10.766], [5.816, 10.239, 8.334], [1.142, 0.468, 6.146], [3.645, 9.966, 12.433], [9.658, 3.0, 8.586], [2.549, 5.774, 19.172], [2.437, 2.69, 6.152], [7.734, 8.144, 15.485], [10.167, 6.987, 8.332], [5.831, 4.673, 11.004], [4.407, 5.054, 11.681], [4.77, 7.968, 13.846], [7.506, 3.908, 5.238], [1.236, 8.39, 10.529], [6.259, 0.123, 9.791], [3.308, 9.922, 7.456], [9.444, 8.389, 19.408], [5.055, 7.336, 6.293], [0.285, 9.58, 9.93], [9.043, 7.418, 9.408], [6.357, 5.838, 10.012], [7.993, 1.48, 12.115], [9.324, 8.937, 9.739], [2.863, 4.546, 11.537], [1.452, 8.335, 6.552], [1.031, 9.946, 8.552], [2.356, 7.212, 10.275], [3.003, 3.101, 10.742], [5.306, 8.948, 6.07], [2.043, 5.655, 10.671], [6.802, 4.091, 12.128], [5.923, 6.235, 5.428], [10.247, 4.506, 8.738], [1.723, 9.815, 7.13], [6.281, 4.722, 5.999], [6.855, 5.044, 7.488], [4.933, 3.802, 6.071], [8.547, 2.899, 7.407], [9.44, 5.187, 6.334], [0.447, 2.175, 8.0], [0.943, 2.064, 6.431], [4.836, 10.209, 7.028], [0.953, 7.261, 14.043], [8.86, 1.239, 10.813], [8.854, 10.225, 14.202], [5.667, 7.618, 15.61], [0.755, 6.595, 24.699], [0.75, 9.037, 24.76], [9.504, 2.649, 24.338], [2.5, 6.644, 22.74], [4.25, 6.594, 24.697], [2.501, 1.397, 22.756], [2.5, 7.89, 24.329], [4.005, 4.22, 19.626], [10.319, 3.829, 15.098], [9.501, 9.369, 22.947], [9.186, 5.958, 16.266], [6.003, 2.649, 24.338], [3.972, 0.884, 18.868], [5.818, 1.269, 20.618], [6.093, 10.194, 19.388], [2.812, 7.249, 20.518], [5.998, 6.648, 22.739], [7.424, 2.572, 20.046], [0.754, 5.232, 23.222], [2.501, 4.115, 22.941], [7.752, 9.037, 24.762], [0.752, 3.794, 24.756], [4.413, 2.672, 20.797], [9.501, 7.893, 24.33], [9.716, 3.311, 19.314], [2.675, 8.927, 19.178], [7.962, 5.399, 21.049], [8.235, 2.624, 14.397], [2.101, 3.202, 20.08], [9.541, 6.853, 20.692], [4.252, 10.484, 23.238], [4.187, 0.094, 21.218], [9.504, 6.645, 22.743], [0.854, 4.599, 19.224], [7.753, 10.485, 23.24], [6.003, 4.12, 22.943], [7.753, 1.352, 24.715], [2.502, 2.647, 24.338], [0.752, 10.484, 23.239], [9.505, 4.115, 22.939], [7.755, 5.231, 23.22], [0.755, 1.35, 24.715], [4.25, 9.035, 24.758], [5.238, 4.364, 16.198], [4.253, 1.349, 24.714], [4.924, 8.889, 17.061], [0.256, 8.572, 17.371], [5.918, 4.782, 19.494], [0.703, 0.438, 21.044], [6.003, 9.373, 22.951], [7.755, 3.794, 24.753], [6.002, 1.401, 22.756], [6.001, 7.891, 24.329], [0.915, 7.938, 20.66], [9.0, 7.601, 17.443], [4.744, 7.913, 19.908], [4.251, 5.231, 23.221], [2.501, 9.37, 22.947], [4.236, 5.686, 21.133], [9.502, 1.396, 22.757], [7.785, 0.309, 21.155], [7.75, 6.597, 24.693], [9.261, 0.318, 19.089], [2.632, 1.277, 20.426], [0.535, 5.337, 21.094], [2.145, 4.224, 12.924], [4.251, 3.792, 24.754], [7.862, 4.531, 18.92], [0.709, 9.465, 19.026], [6.197, 6.615, 20.481], [10.006, 1.124, 16.371], [8.392, 4.583, 15.139], [7.828, 9.436, 19.536], [1.48, 0.864, 18.66], [2.176, 8.245, 13.665], [7.649, 9.032, 17.839], [9.324, 1.676, 20.497], [0.12, 1.748, 12.922], [10.262, 8.092, 14.773], [5.903, 3.313, 14.616], [10.17, 1.4, 14.608], [1.748, 4.175, 14.691], [7.297, 3.974, 17.09], [1.667, 2.181, 15.083], [7.415, 6.53, 18.667], [2.63, 2.034, 16.989], [7.586, 8.058, 20.87], [6.683, 5.735, 15.141], [6.771, 2.58, 13.184], [9.783, 5.853, 18.833], [3.558, 0.704, 16.245], [4.69, 6.217, 16.531], [4.362, 3.407, 17.819], [1.51, 3.508, 17.52], [8.821, 5.348, 13.221], [1.47, 6.001, 14.902], [0.329, 6.802, 12.606], [4.469, 9.481, 18.656]]}, "structure_after_r2SCAN": {"cell_angstrom": [10.5, 10.5, 30.0], "elements": "O Si O Si O O Si Si O Si O Si O O O O Si O O O O Si Si O O O Si O O O O O Si O O O O Si O O O O Si O O Si Si Si O O O Si O O Si O O O O O O Si Si O O O O O Si Si Si Si O Hf O O Hf O O O Hf Hf O O O Hf O Hf O Hf O O Hf O O O O Hf O O O O O Hf Hf O O Hf Hf O O Hf Hf O Hf O O Hf O O O O O O O O Hf O Hf O Hf O O O O O O Hf O O O Hf Hf Hf O U Ti O O O U O O O U Ti O O O U O O Ti O O O O O O O O Ti", "tags": "0011100001111100010101111001100101010111011010111111001101100000000000111122222221121211112122221211111121212222222221211112222111221212111121111111111111111111111111111111", "positions_angstrom": [[10.264, 2.8, 5.515], [2.263, 7.018, 7.06], [3.783, 4.213, 15.344], [9.442, 6.698, 12.288], [3.547, 7.806, 11.329], [3.798, 2.827, 8.305], [10.419, 5.594, 7.555], [8.931, 3.667, 6.024], [3.517, 6.931, 6.057], [3.582, 8.615, 12.773], [4.808, 1.17, 10.28], [4.261, 2.708, 9.81], [5.616, 3.528, 9.89], [5.984, 9.864, 11.172], [2.628, 7.058, 8.64], [5.298, 7.05, 7.881], [6.586, 6.3, 8.473], [8.728, 8.079, 12.743], [7.691, 7.498, 8.538], [9.151, 6.516, 10.708], [1.378, 5.684, 6.877], [9.037, 8.843, 14.149], [4.955, 0.443, 11.89], [9.242, 2.628, 10.06], [5.499, 1.557, 12.858], [4.754, 1.205, 6.363], [3.985, 2.627, 6.7], [7.76, 0.668, 9.738], [10.328, 0.386, 10.771], [5.816, 10.239, 8.334], [1.142, 0.468, 6.146], [3.61, 10.213, 12.334], [9.658, 3.0, 8.586], [3.313, 6.275, 19.033], [2.437, 2.69, 6.152], [7.819, 8.643, 15.166], [10.167, 6.987, 8.332], [5.934, 4.7, 10.971], [4.554, 5.093, 11.728], [4.854, 8.311, 13.722], [7.506, 3.908, 5.238], [1.219, 8.384, 10.531], [6.274, 0.153, 9.788], [3.308, 9.922, 7.456], [10.216, 8.86, 19.169], [5.055, 7.336, 6.293], [0.29, 9.584, 9.925], [9.054, 7.442, 9.389], [6.417, 5.909, 10.026], [8.143, 1.464, 12.174], [9.322, 8.967, 9.71], [2.994, 4.631, 11.575], [1.452, 8.335, 6.552], [1.031, 9.946, 8.552], [2.4, 7.273, 10.27], [3.095, 3.177, 10.796], [5.306, 8.948, 6.07], [2.173, 5.718, 10.696], [7.011, 4.06, 11.947], [5.923, 6.235, 5.428], [10.247, 4.506, 8.738], [1.723, 9.815, 7.13], [6.281, 4.722, 5.999], [6.855, 5.044, 7.488], [4.933, 3.802, 6.071], [8.547, 2.899, 7.407], [9.44, 5.187, 6.334], [0.447, 2.175, 8.0], [0.943, 2.064, 6.431], [4.836, 10.209, 7.028], [1.127, 7.368, 14.114], [8.918, 1.238, 10.817], [9.638, 10.282, 13.871], [5.906, 8.017, 15.421], [1.53, 7.131, 24.518], [1.525, 9.573, 24.58], [10.279, 3.185, 24.157], [3.275, 7.18, 22.559], [5.025, 7.13, 24.516], [3.276, 1.933, 22.575], [3.276, 8.426, 24.148], [4.781, 4.738, 19.517], [10.563, 4.096, 15.021], [10.276, 9.905, 22.766], [9.381, 5.971, 16.614], [6.778, 3.185, 24.157], [4.722, 1.378, 18.737], [6.557, 1.726, 20.41], [6.889, 10.682, 19.122], [3.57, 7.754, 20.368], [6.773, 7.184, 22.559], [8.19, 3.023, 19.859], [1.529, 5.767, 23.041], [3.276, 4.651, 22.76], [8.527, 9.573, 24.582], [1.527, 4.329, 24.576], [5.186, 3.157, 20.63], [10.276, 8.429, 24.15], [10.43, 3.845, 19.175], [3.424, 9.448, 19.081], [8.721, 5.934, 20.824], [8.506, 2.762, 14.354], [2.868, 3.662, 19.802], [10.307, 7.372, 20.521], [5.027, 11.019, 23.058], [4.97, 0.573, 21.035], [10.279, 7.181, 22.563], [1.629, 5.11, 19.025], [8.528, 11.021, 23.06], [6.778, 4.655, 22.762], [8.528, 1.887, 24.534], [3.277, 3.182, 24.158], [1.527, 11.019, 23.058], [10.28, 4.651, 22.758], [8.53, 5.767, 23.039], [1.53, 1.886, 24.534], [5.025, 9.571, 24.578], [5.562, 4.836, 16.053], [5.028, 1.885, 24.533], [5.504, 9.34, 16.912], [1.142, 8.913, 17.18], [6.67, 5.334, 19.234], [1.425, 1.025, 20.857], [6.778, 9.909, 22.77], [8.53, 4.33, 24.572], [6.777, 1.937, 22.575], [6.776, 8.427, 24.148], [1.664, 8.466, 20.5], [9.854, 7.977, 17.215], [5.502, 8.425, 19.754], [5.026, 5.767, 23.041], [3.276, 9.906, 22.767], [5.018, 6.21, 20.973], [10.278, 1.932, 22.577], [8.579, 0.801, 20.947], [8.525, 7.132, 24.512], [10.042, 0.817, 18.89], [3.388, 1.772, 20.276], [1.31, 5.841, 20.917], [2.276, 4.432, 12.978], [5.026, 4.328, 24.574], [8.589, 5.19, 18.497], [1.466, 9.899, 18.82], [6.978, 7.143, 20.322], [10.234, 1.301, 16.178], [8.606, 4.773, 15.089], [8.616, 9.915, 19.198], [2.202, 1.309, 18.477], [2.22, 8.471, 13.642], [8.599, 9.517, 17.48], [10.021, 2.197, 20.3], [0.409, 2.176, 12.792], [10.298, 7.967, 14.947], [6.338, 3.741, 14.509], [10.501, 1.692, 14.455], [2.028, 4.414, 14.761], [7.628, 4.204, 16.946], [2.038, 2.461, 15.109], [8.137, 7.142, 18.491], [3.202, 2.489, 16.889], [8.361, 8.601, 20.646], [7.024, 6.142, 15.101], [7.007, 2.684, 13.155], [10.612, 6.429, 18.668], [4.192, 1.217, 16.111], [4.934, 6.649, 16.409], [4.864, 3.898, 17.7], [2.0, 4.051, 17.257], [8.903, 5.459, 13.16], [1.775, 6.244, 15.046], [0.51, 6.819, 12.709], [5.19, 9.976, 18.52]]}, "run_times": ["melt and quench of 2 cells with the learned potential PET-MAD, 64 runs (172 atoms): 2,239 to 7,518 s each on 4 vCPUs (AMD EPYC, Intel Xeon).", "r²SCAN relaxation, 127 runs (172 atoms): 419 to 7,161 s each on 16 vCPUs (AMD EPYC, Intel Xeon).", "HSE06 single point, 3 runs (172 atoms): 728 to 854 s each on 16 vCPUs (AMD EPYC)."]}